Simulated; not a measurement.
{"formula": "Cd2SnO4", "space_group": "Pbam", "property": "formation and cohesive energy", "units": {"formation energy": "eV per atom", "cohesive energy": "eV per atom"}, "notes": ["The measured volume is a single paper's, mostly at room temperature, and other papers' can differ from it by 1 or 2%.", "These energies are for 0 K, without zero-point motion, and without spin–orbit coupling unless their method names it.", "The starting structure is a measured one from the Crystallography Open Database, with 14 atoms in the primitive cell.", "A method without structure_from relaxed the crystal itself. Its time sums all of its runs on this crystal, with any search of magnetic orders. A method with structure_from starts from that ground state, whose runs its time leaves out, and so does one with relaxed_again_from, which then relaxes the crystal by its own method. Runs on elements and free atoms, which many crystals share, are mostly left out too. Machines differ, so like runs' times can differ severalfold. K-points are counted before symmetry."], "calculated": {"the local density approximation": [{"method": "LDA", "program": "our DFT code", "notes": ["Its PAW files were made for PBE, and in tests two programs' LDA formation energies typically differed by 0.01 eV per atom, and by 0.02 in oxides."], "values": {"formation energy": -1.597}, "vCPU_hours": 0.29, "longest_run": "Our DFT code, LDA relaxation (14 atoms, 112 k-points, 5 steps): 43 s on 4 vCPUs (Intel Xeon)"}], "GGAs": [{"method": "BLYP", "program": "our DFT code", "values": {"formation energy": -1.285}, "vCPU_hours": 0.27, "longest_run": "Our DFT code, BLYP relaxation (14 atoms, 112 k-points, 7 steps): 40 s on 4 vCPUs (Intel Xeon)"}, {"method": "PBE", "program": "VASP 6.6.1", "values": {"formation energy": -1.307}}, {"method": "PBE", "program": "our DFT code", "values": {"formation energy": -1.303}, "vCPU_hours": 0.24, "longest_run": "Our DFT code, PBE relaxation (14 atoms, 112 k-points, 7 steps): 35 s on 4 vCPUs (Intel Xeon)"}, {"method": "PBEsol", "program": "our DFT code", "values": {"formation energy": -1.387}, "vCPU_hours": 0.24, "longest_run": "Our DFT code, PBEsol relaxation (14 atoms, 112 k-points, 6 steps): 34 s on 4 vCPUs (Intel Xeon)"}, {"method": "PBEsol", "program": "VASP 6.6.1", "values": {"formation energy": -1.395}}, {"method": "revPBE", "program": "our DFT code", "values": {"formation energy": -1.167}, "vCPU_hours": 0.25, "longest_run": "Our DFT code, revPBE relaxation (14 atoms, 112 k-points, 7 steps): 42 s on 4 vCPUs (Intel Xeon)"}, {"method": "RPBE", "program": "our DFT code", "values": {"formation energy": -1.158}, "vCPU_hours": 0.27, "longest_run": "Our DFT code, RPBE relaxation (14 atoms, 112 k-points, 7 steps): 45 s on 4 vCPUs (Intel Xeon)"}], "GGAs with dispersion forces": [{"method": "BEEF-vdW", "program": "VASP 6.6.1", "values": {"formation energy": -1.342}}, {"method": "optB86b-vdW", "program": "VASP 6.6.1", "values": {"formation energy": -1.479}}, {"method": "optB88-vdW", "program": "VASP 6.6.1", "values": {"formation energy": -1.519}}, {"method": "PBE+D3", "program": "our DFT code", "values": {"formation energy": -1.38}, "vCPU_hours": 0.27, "longest_run": "Our DFT code, PBE+D3 relaxation (14 atoms, 112 k-points, 5 steps): 28 s on 4 vCPUs (Intel Xeon)"}, {"method": "rev-vdW-DF2", "program": "VASP 6.6.1", "values": {"formation energy": -1.46}}, {"method": "revPBE+D3", "program": "our DFT code", "values": {"formation energy": -1.32}, "vCPU_hours": 0.24, "longest_run": "Our DFT code, revPBE+D3 relaxation (14 atoms, 112 k-points, 5 steps): 31 s on 4 vCPUs (Intel Xeon)"}, {"method": "rVV10", "program": "VASP 6.6.1", "values": {"formation energy": -1.484}}, {"method": "vdW-DF-cx", "program": "VASP 6.6.1", "values": {"formation energy": -1.436}}, {"method": "vdW-DF2", "program": "VASP 6.6.1", "values": {"formation energy": -1.459}}, {"method": "vdW-DF3-opt2", "program": "VASP 6.6.1", "values": {"formation energy": -1.489}}], "meta-GGAs": [{"method": "LAK", "program": "VASP 6.6.1", "values": {"formation energy": -1.603}}, {"method": "MS2", "program": "VASP 6.6.1", "values": {"formation energy": -1.373}}, {"method": "r²SCAN", "program": "our DFT code", "values": {"formation energy": -1.549, "cohesive energy": 3.94}, "vCPU_hours": 0.15, "longest_run": "Our DFT code, r²SCAN single point with band energies (14 atoms, 60 k-points, bands at 90 k-points): 16 s on 4 vCPUs (Intel Xeon 6975P-C)"}, {"method": "r²SCAN", "program": "VASP 6.6.1", "values": {"formation energy": -1.548, "cohesive energy": 3.92}}, {"method": "r²SCAN", "program": "ABINIT 10.8.3", "notes": ["With this program's PAW files, the formation energies of some oxides, nitrides and fluorides lay 0.04 to 0.07 eV per atom from another program's in tests."], "values": {"formation energy": -1.546}}, {"method": "r²SCAN+D3", "program": "our DFT code", "values": {"formation energy": -1.592}, "vCPU_hours": 0.22, "longest_run": "Our DFT code, r²SCAN+D3 single point (14 atoms, 60 k-points, spin-polarised): 33 s on 4 vCPUs (Intel Xeon)"}, {"method": "r²SCAN+D4", "program": "our DFT code", "values": {"formation energy": -1.603}, "vCPU_hours": 0.22, "longest_run": "Our DFT code, r²SCAN+D4 single point (14 atoms, 60 k-points, spin-polarised): 33 s on 4 vCPUs (Intel Xeon)"}, {"method": "r²SCAN+rVV10", "program": "our DFT code", "values": {"formation energy": -1.617, "cohesive energy": 4.12}, "vCPU_hours": 0.21, "longest_run": "Our DFT code, r²SCAN+rVV10 single point (14 atoms, 60 k-points, spin-polarised): 34 s on 4 vCPUs (Intel Xeon)"}, {"method": "SCAN", "program": "VASP 6.6.1", "values": {"formation energy": -1.518}}, {"method": "r²SCAN+rVV10, corrected for spin–orbit coupling", "program": "our DFT code", "structure_from": "r²SCAN+rVV10", "spin_orbit_shift_from": {"formation energy": "r²SCAN+rVV10+SOC in our DFT code"}, "values": {"formation energy": -1.612}, "vCPU_hours": 0.062, "longest_run": "Our DFT code, r²SCAN+rVV10+SOC single point with band energies (14 atoms, 36 k-points, bands at 12 k-points): 14 s on 16 vCPUs (AMD EPYC)"}, {"method": "r²SCAN, corrected for spin–orbit coupling", "program": "our DFT code", "structure_from": "r²SCAN", "spin_orbit_shift_from": {"formation energy": "r²SCAN+SOC in our DFT code"}, "values": {"formation energy": -1.544}, "vCPU_hours": 0.022, "longest_run": "Our DFT code, r²SCAN+SOC single point with band energies (14 atoms, 36 k-points, bands at 12 k-points): 20 s on 4 vCPUs (Intel Xeon 6975P-C)"}], "hybrid functionals": [{"method": "B3LYP", "program": "our DFT code", "values": {"formation energy": -1.375}, "vCPU_hours": 0.61, "longest_run": "Our DFT code, B3LYP single point with band energies (14 atoms, 135 k-points, bands at 2 k-points): 48 s on 16 vCPUs (Intel Xeon)"}, {"method": "HSE06", "program": "our DFT code", "values": {"formation energy": -1.346}, "vCPU_hours": 0.56, "longest_run": "Our DFT code, r²SCAN single point (14 atoms, 240 k-points): 51 s on 4 vCPUs (Intel Xeon)"}, {"method": "HSE06", "program": "VASP 6.6.1", "values": {"formation energy": -1.355}}, {"method": "HSE06+D3", "program": "our DFT code", "values": {"formation energy": -1.427}, "vCPU_hours": 1.5, "longest_run": "Our DFT code, HSE06 single point with band energies (14 atoms, 135 k-points, bands at 1 k-point): 4.1 min on 16 vCPUs (Intel Xeon)"}, {"method": "HSEsol", "program": "our DFT code", "values": {"formation energy": -1.421}, "vCPU_hours": 0.99, "longest_run": "Our DFT code, HSEsol relaxation (14 atoms, 30 k-points, 5 steps): 2.2 min on 16 vCPUs (AMD EPYC)"}, {"method": "PBE0", "program": "our DFT code", "values": {"formation energy": -1.362}, "vCPU_hours": 0.49, "longest_run": "Our DFT code, r²SCAN single point (14 atoms, 240 k-points): 37 s on 4 vCPUs (Intel Xeon)"}, {"method": "r²SCAN0", "program": "our DFT code", "values": {"formation energy": -1.533}, "vCPU_hours": 0.49, "longest_run": "Our DFT code, r²SCAN single point (14 atoms, 240 k-points): 39 s on 4 vCPUs (Intel Xeon)"}, {"method": "r²SCANh", "program": "our DFT code", "values": {"formation energy": -1.542}, "vCPU_hours": 0.62, "longest_run": "Our DFT code, r²SCANh single point with band energies (14 atoms, 135 k-points, bands at 1 k-point): 58 s on 16 vCPUs (Intel Xeon)"}, {"method": "HSE06, corrected for spin–orbit coupling", "program": "our DFT code", "structure_from": "HSE06", "spin_orbit_shift_from": {"formation energy": "r²SCAN+SOC in our DFT code"}, "values": {"formation energy": -1.341}, "vCPU_hours": 0.63, "longest_run": "Our DFT code, HSE06+SOC single point with band energies (14 atoms, 30 k-points, bands at 1 k-point): 2.2 min on 16 vCPUs (Intel Xeon)"}]}, "without_a_value": [{"methods": ["AM05 in VASP"], "why": "It ran, and gave no value of this that we count. Its report says: Elemental O couldn't be calculated in AM05, so there is no formation energy."}, {"methods": ["revTPSS in VASP"], "why": "Our set-up doesn't run it."}, {"methods": ["r²SCAN-L in VASP"], "why": "Our set-up doesn't run it."}, {"methods": ["OFR2 in VASP"], "why": "Our set-up doesn't run it."}]}